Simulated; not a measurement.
{"formula": "Cu2CdGeSe4", "space_group": "Pmn2_1", "property": "point defect", "of": {"defect": "N on Se's site", "site": ["Se", "2a", 0, 0.7048, 0.3575]}, "method": {"name": "DD-RSH-CAM supercell at one k-point, with the atoms held where r²SCAN left them after a search in PBEsol, and corrected for its size", "program": "VASP 6.6.1, with our DFT code for the band gap and the permittivities, and pydefect 0.10.1 for the correction", "known_error": "Four deep acceptors' levels were 0.4 to 1.2 eV deeper than measured."}, "notes": ["Only the nearest neighbours are listed, so longer bonds may be left out.", "The remaining notes are on the crystal's structure and ground state.", "r²SCAN puts Cu's and Ag's filled d levels too high, so such a compound's gap is typically 0.6 to 1.1 eV too narrow, and can close."], "caution": "Some of these results are doubtful; see the notes after them.", "structure": {"cell": {"a": 8.102, "b": 6.891, "c": 6.62}, "sites": [["Cu", "4b", 0.2486, 0.1723, 0], ["Cd", "2a", 0, 0.3446, 0.4961], ["Ge", "2a", 0, 0.6745, 0.995], ["Se", "2a", 0, 0.3389, 0.8984], ["Se", "2a", 0, 0.7048, 0.3575], ["Se", "4b", 0.2336, 0.8463, 0.8627]], "relaxed_in": "r²SCAN", "starting_structure": "a calculated one from the Open Quantum Materials Database"}, "values": {"host_band_gap_eV": 1.34, "stable_charges": [0, -1], "transition_levels": [{"charges": "0/-1", "above_valence_band_eV": 0.87, "below_conduction_band_eV": 0.48}]}, "ground_state": {"method": "r²SCAN", "program": "our DFT code", "energy_above_hull_meV_per_atom": 6, "magnetic_order": "none"}, "notes_on_the_results": {"notes": ["Those differ slightly, which adds to the error of any difference between the runs, and can by itself fail a check.", "Charges from +1 to −1 were calculated, in a supercell of 48 atoms whose images lie 9.6 Å apart. There, at one mean-value k-point, away from Γ, VASP relaxed ten defect structures with PBEsol, and then, with r²SCAN, the best at each charge that the defect held. A relaxation stops, often at its first step in the second functional, once it is predicted to gain under 4 meV more in the first or 8 meV in the second, and that gain is counted. One that runs out of steps may have up to 50 meV left. The size correction (after Kumagai and Oba) uses a static permittivity of 12.0 to 12.6 by axis, from our DFT code's perturbation theory with r²SCAN. That functional gives this crystal a direct gap of only 0.21 eV, so the permittivity is a rough one, from a coarse k-mesh that avoids the points of high symmetry. Of three sites it is on the one that is lowest at a charge of −1, by 0.07 and 0.11 eV in PBEsol. Its other charges were started only there, and on another site its levels may differ.", "VASP then ran DD-RSH-CAM on two of the defect's structures and on the perfect cell, with the atoms held. Those are the states that were stable in r²SCAN or might become so, and the hybrid hasn't tested any other charge. The valence-band top is the perfect cell's highest level, moved by r²SCAN's step from its k-point to the true top, and the gap of 1.3 eV is DD-RSH-CAM's by our DFT code. DD-RSH-CAM's share of exact exchange falls from 100% at short range to 9% at long range, which is the inverse of the crystal's electronic permittivity, and is half way between at 0.4 Å. In our tests DD-RSH-CAM gives Cu₂O its measured gap, but makes those of CuCl, CuBr and CuI 0.5 to 0.8 eV too wide.", "As the Fermi level rises through the gap, the defect's charge goes from 0 to −1. (0/−1) lies 0.87 eV above the valence-band top and 0.48 eV below the conduction-band bottom. No positive state was found to be stable in the gap.", "Counting from the valence-band top, the study from r²SCAN's energies, in HSE06's gap of 0.9 eV, has (0/−1) shallow, about 0.05 eV from the valence-band top by a hydrogen-like model.", "At a charge of −1, it has 1 Ge at 1.83 Å, 2 Cu at 1.96 Å and 1 Cd at 2.24 Å, where Se had 2 Cu at 2.40 Å, 1 Ge at 2.41 Å and 1 Cd at 2.65 Å. At a charge of 0, with one unpaired electron and 86% of the atoms' spin on one Cu, it has 1 Ge at 1.84 Å, 2 Cu at 1.95 Å and 1 Cd at 2.25 Å, where Se had 2 Cu at 2.40 Å, 1 Ge at 2.41 Å and 1 Cd at 2.65 Å.", "At a charge of −1, DD-RSH-CAM leaves a force of 1.3 eV/Å, net of any in the perfect cell, on an atom, so that state might gain up to some tenths of an eV by relaxing.", "Another form of this crystal is 3 meV per atom lower, so this one may be unstable to a distortion that this supercell can't hold."]}, "run_times": {"this_property": ["Our DFT code, r²SCAN DFPT permittivity and Born charges with their ground state (16 atoms, 120 k-points, 720-point k-mesh for the density and further k-points of its own for the field's response): 4.2 min on 16 vCPUs (AMD EPYC).", "Our DFT code, RPA@r²SCAN dielectric matrix at one q-point with its ground state (16 atoms, 2 k-points, 1,542 empty bands, 150 eV screening cutoff): 69 s on 16 vCPUs (Intel Xeon).", "Our DFT code, DD-RSH-CAM single point (16 atoms, 54 k-points): 7.9 min on 16 vCPUs (Intel Xeon).", "Our DFT code, r²SCAN single point (16 atoms, 36 k-points): 26 s on 4 vCPUs (AMD EPYC).", "Our DFT code, HSE06 single point, 2 runs (16 atoms, 54 k-points): 4.3 to 4.7 min each on 16 vCPUs (AMD EPYC).", "Our DFT code, HSE06 single point with band energies (16 atoms, 54 k-points, bands at 4 k-points): 7.3 min on 16 vCPUs (AMD EPYC).", "Our DFT code, r²SCAN single point with band energies (16 atoms, 54 k-points, bands at 4 k-points): 33 s on 4 vCPUs (AMD EPYC).", "Our DFT code, r²SCAN DFPT permittivity and Born charges with their ground state (16 atoms, 36 k-points): 11 min on 16 vCPUs (AMD EPYC).", "Our DFT code, r²SCAN DFPT Γ-point phonons with their ground state (16 atoms, 36 k-points): 98 min on 16 vCPUs (AMD EPYC).", "pydefect, finite-size charge corrections, 10 runs: 1 to 3 s each on 4 vCPUs, summing to 22 s.", "Its runs, timed or not, include those on the perfect crystal, and the semilocal search for the defect's structures."]}}